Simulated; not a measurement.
{"formula": "ScTa4B6", "space_group": "Cmmm", "property": "Bader charges", "method": {"name": "r²SCAN, with Bader's analysis of the density", "program": "our DFT code", "known_error": "In our tests on over 100 crystals, our DFT code's and VASP's mean charges of an element differed by 0.01 e in the median, and by about 0.3 e at most, in perchlorates, where our DFT code's match a calculation with all the electrons."}, "notes": ["Sites are numbered by element in the order of the structure's list, and are given only where an element's atoms differ by 0.05 e or more.", "A Bader charge is not an oxidation state: in a salt it's usually smaller, and in an alloy it also counts how the atoms share the space.", "Our own script averages the atoms' charges, and gives any maximum of the density on a bond between two like atoms of a non-metal or metalloid to those atoms.", "Electrons between the atoms, as in an electride, count as an atom's unless the density has a maximum there.", "The values leave out spin–orbit coupling."], "structure": {"cell": {"a": 3.139, "b": 22.796, "c": 3.327}, "sites": [["Sc", "2a", 0, 0, 0], ["Ta", "4i", 0, 0.3849, 0], ["Ta", "4j", 0, 0.1946, 0.5], ["B", "4i", 0, 0.2731, 0], ["B", "4j", 0, 0.0828, 0.5], ["B", "4j", 0, 0.4598, 0.5]], "relaxed_in": "r²SCAN", "starting_structure": "a calculated one, made by putting other elements into a structure from the Materials Project or the Crystallography Open Database and relaxing it with the learned potential PET-OMat"}, "values": {"mean_charges_e": {"Sc": 1.56, "Ta": 1.15, "B": -1.03}, "charges_of_unlike_sites_e": {"B1": -1.15, "B2": -1.1, "B3": -0.83}, "mean_basin_volumes_Å3": {"Sc": 8.7, "Ta": 13.1, "B": 9.7}}, "ground_state": {"method": "r²SCAN", "program": "our DFT code", "energy_above_hull_meV_per_atom": 0, "magnetic_order": "none"}, "run_times": {"this_property": ["Our DFT code, r²SCAN single point with Bader charges (11 atoms, 880 k-points): 16 s on 16 vCPUs (AMD EPYC)."]}}